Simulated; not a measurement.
{"formula": "RbLiHfF6", "space_group": "P-31c", "property": "orbital make-up of the electronic states", "method": {"name": "r²SCAN, with Löwdin's projections of the states", "program": "our DFT code", "known_error": "In our tests on 61 crystals, our DFT code and VASP agreed within 0.05 eV on a centre and 1 point on a share nine times in ten, but another choice of orbitals often changes a share by 10 to 60% of itself, and typically moves a centre by 0.1 eV, or by 0.3 for an early metal's d and 0.7 for a metal's p."}, "notes": ["Our DFT code projects the states on free atoms' orbitals, made orthogonal by Löwdin's method, and our own script averages over energy, so counts and shares are approximate.", "A shell's centre is the mean energy of the middle 80% of its filled states, over all its element's atoms, and its marks are the means around their 10% and 90% points. Its count includes its share of the bonds, so a formally empty shell has one too.", "What a shell has below the lowest energy that is counted, as in the 2s bands of N, O and F, is left out, so its count can be short.", "Energies are from the valence-band top, and states are counted down to −12 eV, or −17 for Rb 4p. A shell may have gaps between its marks, so its centre is a mean and needn't be a level. Weight in a distant band can pull a mark far out, and the centre too.", "The shares of the highest filled and the lowest empty state are means over any states that are degenerate with them. Those within 0.3 eV can differ, since a flatter band nearby can outweigh that state.", "These states are calculated without spin–orbit coupling, which would split Hf 5d and Rb 4p.", "The remaining notes are on the crystal's structure and ground state.", "The gap of a halide in r²SCAN is typically 25 to 35% too narrow, by our tests."], "caution": "Some of these results are doubtful; see the notes after them.", "values": {"filled_shells": {"Rb 4p": {"electrons_per_atom": 6.0, "centre_eV": -5.83, "lower_mark_eV": -5.9, "upper_mark_eV": -5.6}, "Hf 5d": {"electrons_per_atom": 1.5, "centre_eV": -1.98, "lower_mark_eV": -2.3, "upper_mark_eV": -1.3}, "F 2p": {"electrons_per_atom": 5.6, "centre_eV": -0.93, "lower_mark_eV": -2.2, "upper_mark_eV": -0.1}}, "shares_within_0.3_eV_of_the_valence_band_top_percent": {"F 2p": 98, "the rest": 2}, "shares_within_0.3_eV_of_the_conduction_band_bottom_percent": {"Hf 5d": 4, "F 2p": 2, "the rest": 94}, "shares_of_the_highest_filled_state_percent": {"F 2p": 98, "the rest": 2}, "shares_of_the_lowest_empty_state_percent": {"Hf 5d": 1, "the rest": 98}}, "structure": {"cell": {"a": 5.392, "c": 12.181}, "sites": [["Rb", "2b", 0, 0, 0], ["Li", "2c", "1/3", "2/3", 0.25], ["Hf", "2d", "2/3", "1/3", 0.25], ["F", "12i", 0.0053, 0.3859, 0.6574]], "relaxed_in": "r²SCAN", "starting_structure": "a calculated one from the Alexandria database"}, "ground_state": {"method": "r²SCAN", "program": "our DFT code", "energy_above_hull_meV_per_atom": 29, "magnetic_order": "none"}, "notes_on_the_results": {"notes": ["The highest energy at which Rb 4p holds most of the states is −5.76 eV, and the next band begins 3.30 eV above that.", "The rest of the states lies in shells that aren't named, such as most elements' outer s, or in no orbital, as between the atoms. At the conduction-band bottom it is so large that the named shells are a poor description. Most metals' empty p shells aren't projected on, so their neighbours' counts and shares take in part of that weight."]}, "run_times": {"this_property": ["Our DFT code, r²SCAN single point with density of states (18 atoms, 108 k-points, 720-point k-mesh for the density of states): 30 s on 16 vCPUs (Intel Xeon)."]}}